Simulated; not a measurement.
{"step": "Al(CH3CH(CH2)CH3)2(Me-amd)* → Al(CH3CH(CH2)CH3)(Me-amd)* + CH3CH(CH2)CH3*", "abbreviations": {"CH3CH(CH2)CH3": "isobutyl, C4H9", "Me-amd": "N,N'-dimethylacetamidinate, C4H9N2"}, "face": "CoAl(110)", "about": "Part of a network of reactions for the thermal atomic layer deposition of CoAl on itself. The slab was cut from the crystal at rev-vdW-DF2's lattice (a = 2.839 Å), and is 6.2 Å thick, with its lowest 50% of atoms held and Al and Co outermost. It's the face that NiAl and RhAl have lowest in rev-vdW-DF2, and its surface energy is 5% above that of CoAl's own lowest, (210), at the middle of the film's range of chemical potentials. In rev-vdW-DF2's tests of this slab with Cl, CO and an adatom, a finer k-mesh than the energies' moved an energy of adsorption by up to 0.02 eV (0.8%), a wider cell (where the site was the same) by 0.006 eV (0.3%), and more held layers by 0.04 eV (1.9%), where the percentages are of those energies' mean size. The clean slab has no moment in rev-vdW-DF2, but r²SCAN+rVV10 has a magnetic state that is 41 meV an atom lower, which isn't used.", "method": "Plane-wave PAW DFT in our DFT code. rev-vdW-DF2 made the structures and vibrations, from starts that learned potentials proposed, and r²SCAN+rVV10, optB88-vdW and RPBE are single points on those structures. optB88-vdW is close kin to rev-vdW-DF2, so their agreement shows little, and RPBE has no dispersion, so it binds large fragments too weakly. A star marks what is adsorbed. Each fragment is alone in its cell on a clean face, where a film that grows is crowded and rough. Energies are electronic, with no zero-point energy unless they say so. The slab is Al56Co56, with its lowest 56 atoms held, in a cell of 1.60 nm² by 25 Å, with a dipole correction. Its k-mesh is 2×2 shifted for structures and 2×2 shifted for energies, which are extrapolated from a Gaussian smearing of 0.2 eV. Each energy had a search for lower electronic states. rev-vdW-DF2's also tested for a magnet, and the other methods have spin only where it found one. Wavenumbers are with the slab held still, so by the reduced mass the stretch of a bond to one of its atoms is too low, by up to about half where that atom is much the lighter. Reactants and products are each at their lowest found, and apart, from runs that aren't among those timed here. Free molecules and solids were relaxed in rev-vdW-DF2 too, in cells and meshes of their own, and each method has one cutoff for them and the slab. Atoms count as bonded within 1.22 times the sum of their covalent radii plus 0.1 Å, and hollows of different stacking aren't told apart.", "search": "The learned potential PET-MAD began 18 scans and 40 guesses with the bonds half made, and refined the lowest, which it also tried at 24 other places. Another learned potential climbed from 32 copies of the lowest tops. DFT tried 4 of the lowest paths, and a lower one may exist. Moves between sites and conformers are taken to be faster than the step. One calculator jumped between all these structures, which is the likely cause of any warning on its trajectory's energy.", "known_errors": ["Against 15 barriers of small molecules on Ru, Rh, Ir and NiAl, derived from measurements (three are those of functionals that match molecular beams, one of them RPBE), the mean absolute error was 0.41 eV (46% of the mean size) in rev-vdW-DF2, 0.50 (55%) in r²SCAN+rVV10, 0.35 (39%) in optB88-vdW and 0.16 (18%) in RPBE. On average rev-vdW-DF2 put the 7 from the gas 0.56 eV (77%) too low, the 5 splittings on the surface 0.29 eV (31%) too low and the 3 recombinations 0.28 eV (22%) too high. In rev-vdW-DF2, 29 differences between them of over 0.2 eV (0.87 on average) were 58% off, and 86% had the right sign. So rev-vdW-DF2 missed our pass mark (0.2 eV and 25%, with differences under 50% off and 85% right in sign). RPBE met it. Trends between faces are barely tested. No measured case had a halogen, a precursor or a large ligand, or was on Mo or a silicide.", "In all 26 whole reactions that were checked against tabulated enthalpies (of metal halides, carbonyls and RuO₄), all four methods put the way from the gaseous precursor to the film too far uphill, by a mean 1.6 to 1.9 eV a molecule (47% to 57% of the mean size). Their spread doesn't show this error, and how it's shared among the steps is unknown.", "A random 162 steps were searched again on PET-MAD alone, about three times as hard and from another seed. In rev-vdW-DF2 its top was over 0.1 eV lower (about 14% of a typical barrier) in 24, and that much higher in 11. Only 10 of the lower ones were converged saddles that lead to the products, and those were at most 0.5 eV lower.", "As a test of the program alone, VASP made r²SCAN+rVV10 single points on the same structures for 1099 steps of smaller fragments without spin. Its barriers differed from our DFT code's by a mean 0.004 eV (0.6% of their mean size), and by at most 0.03."], "outcome": "The top is a saddle that was converged on DFT's forces, with a negative curvature along its mode. DFT relaxations from its two sides gave the structures before and after it. Those could stop at 0.05 eV/Å, so either may be a shelf and no true minimum.", "top_above_the_reactants_eV": {"rev-vdW-DF2": 0.39, "r²SCAN+rVV10": 0.33, "optB88-vdW": 0.51, "RPBE": 0.57, "range": "0.24 eV, 53% of their mean size (0.18 eV without RPBE)"}, "top_above_the_free_molecule_eV": {"rev-vdW-DF2": -1.73, "r²SCAN+rVV10": -2.08, "optB88-vdW": -1.64, "RPBE": 1.18, "range": "3.26 eV, 197% of their mean size (0.44 eV without RPBE)", "signs": "differ, but only by RPBE's"}, "reaction_energy_eV": {"rev-vdW-DF2": -0.54, "r²SCAN+rVV10": -0.64, "optB88-vdW": -0.4, "RPBE": -1.04, "range": "0.64 eV, 98% of their mean size (0.24 eV without RPBE)", "signs": "agree"}, "rates": {"about": "By transition-state theory, at kT/h over the highest in free energy of the top and the two sides, with no tunnelling, diffusion or count of equivalent paths. Where two fragments meet, a constant is per site, and is to be multiplied by both coverages. The adsorbate's atoms vibrate harmonically on a rigid slab, with imaginary modes and those under 50 cm⁻¹ raised to that, which understates the entropy of what is loosely bound.", "°C": [200, 300, 400], "forward": {"rev-vdW-DF2_zero_point_change_to_the_top_eV": -0.01, "rev-vdW-DF2_prefactor_over_the_top_at_300_°C_per_s": "1.7e+12", "log10_rate_constant_per_s": {"rev-vdW-DF2": [8.2, 8.9, 9.4], "r²SCAN+rVV10": [8.7, 9.3, 9.8], "optB88-vdW": [6.8, 7.8, 8.4], "RPBE": [6.2, 7.2, 8.0], "range": [2.5, 2.1, 1.8], "range_without_RPBE": [1.9, 1.5, 1.4]}}, "backward": {"rev-vdW-DF2_zero_point_change_to_the_top_eV": 0.02, "rev-vdW-DF2_prefactor_over_the_top_at_300_°C_per_s": "2.6e+10", "log10_rate_constant_per_s": {"rev-vdW-DF2": [0.4, 2.1, 3.3], "r²SCAN+rVV10": [-0.2, 1.6, 2.9], "optB88-vdW": [0.5, 2.2, 3.4], "RPBE": [-7.0, -4.0, -1.9], "range": [7.5, 6.2, 5.3], "range_without_RPBE": [0.7, 0.6, 0.5]}}, "from_the_gas": {"about": "Of an ideal gas that is trapped at every collision, and then either leaves or takes this step, on 15 sites a nm².", "collisions_per_site_and_s_at_10_Pa": [5400.0, 4900.0, 4500.0], "log10_chance_per_collision": {"rev-vdW-DF2": [0.0, 0.0, 0.0], "r²SCAN+rVV10": [0.0, 0.0, 0.0], "optB88-vdW": [0.0, 0.0, 0.0], "RPBE": [-21.7, -19.5, -17.9], "range": [21.7, 19.5, 17.9], "range_without_RPBE": [0.0, 0.0, 0.0]}}}, "in_rev-vdW-DF2": {"apart": {"Al(CH3CH(CH2)CH3)2(Me-amd)*": "Al to 1 Al and 1 Co; N to 1 Co; N to 1 Al", "Al(CH3CH(CH2)CH3)(Me-amd)*": "Al to 2 Al and 2 Co; N to 1 Co", "CH3CH(CH2)CH3*": "C to 1 Al and 2 Co"}, "along_the_path": {"before": {"eV_against_the_top_on_the_structures_mesh": -0.03, "parting_Al1–C2_Å": 2.32, "bonded": "Al to 1 Al and 2 Co; C to 1 Co (×2); H to 1 Co; N to 1 Al and 1 Co; N to 1 Al"}, "top": {"eV_against_the_top_on_the_structures_mesh": 0.0, "parting_Al1–C2_Å": 2.81, "bonded": "Al to 2 Al and 1 Co; C to 1 Co (×2); H to 1 Co; N to 1 Al and 1 Co; N to 1 Al"}, "after": {"eV_against_the_top_on_the_structures_mesh": -0.6, "parting_Al1–C2_Å": 4.37, "bonded": "Al to 2 Al and 1 Co; C to 1 Al and 2 Co; H to 1 Co; N to 1 Al and 1 Co; C to 1 Co; N to 1 Al"}}, "at_the_top": {"bonds_to_the_slab_Å": {"Al1–Co(s)": [2.29], "Al1–Al(s)": [2.68, 3.06], "C2–Co(s)": [2.11], "H30–Co(s)": [1.81], "N32–Al(s)": [1.98], "N32–Co(s)": [2.03], "C33–Co(s)": [2.07], "N38–Al(s)": [2.08]}, "own_bonds_Å": {"C2–C5": 1.55, "C5–C7": 1.53, "C5–C11": 1.52, "Al1–C15": 1.99, "C15–C18": 1.54, "C18–C20": 1.53, "C18–C24": 1.53, "C28–H30": 1.14, "C28–N32": 1.47, "N32–C33": 1.39, "C33–C34": 1.51, "Al1–N38": 2.02, "C33–N38": 1.45, "N38–C39": 1.47}, "bader_charge_e": -0.57, "bader_charges_e": {"Al1": 2.03, "C2": -0.26, "C5": 0.06, "C7": 0.02, "C11": 0.01, "C15": -0.65, "C18": 0.07, "C20": 0.01, "C24": 0.03, "C28": 0.28, "N32": -1.31, "C33": 0.6, "C34": 0.02, "N38": -1.44, "C39": 0.3}, "work_function_eV": {"clean": 5.01, "with_it": 4.07}, "d_band_centre_of_the_bonded_atoms_when_clean_eV": -0.72, "largest_move_of_a_slab_atom_Å": 0.26, "wavenumbers_cm-1": "20 28 43 53 64 79 92 108 123 129 142 146 160 169 178 203 206 212 223 236 247 258 277 286 293 312 320 335 356 361 371 383 403 415 423 454 482 514 530 575 591 613 640 732 797 803 881 893 893 914 930 937 939 989 995 1004 1009 1038 1043 1049 1060 1083 1101 1127 1132 1144 1152 1156 1178 1185 1189 1258 1271 1302 1311 1316 1325 1342 1343 1350 1360 1361 1375 1383 1393 1404 1414 1419 1426 1426 1432 1434 1441 1443 1444 1446 1450 1462 1495 2454 2676 2735 2795 2838 2880 2888 2905 2911 2917 2921 2928 2938 2948 2949 2967 2971 2982 2983 2986 2989 2991 2998 3014 3021 3051 3070", "structure_Å": "Al1 0.00 0.00 1.95; C2 2.68 0.82 2.12; H3 1.78 0.77 2.80; H4 3.01 1.86 2.27; C5 3.72 -0.09 2.83; H6 4.53 -0.38 2.12; C7 4.41 0.68 3.96; H8 4.90 1.58 3.57; H9 5.16 0.06 4.46; H10 3.67 1.00 4.72; C11 3.13 -1.40 3.34; H12 2.64 -1.98 2.55; H13 2.38 -1.21 4.13; H14 3.92 -2.04 3.77; C15 -0.60 -0.75 3.70; H16 0.18 -0.74 4.48; H17 -1.36 -0.01 4.02; C18 -1.25 -2.15 3.62; H19 -1.81 -2.22 2.66; C20 -0.20 -3.25 3.62; H21 0.53 -3.13 2.80; H22 -0.66 -4.25 3.50; H23 0.36 -3.25 4.57; C24 -2.27 -2.37 4.74; H25 -3.06 -1.60 4.72; H26 -2.75 -3.35 4.66; H27 -1.78 -2.31 5.73; C28 -3.98 0.87 2.23; H29 -3.92 -0.18 2.57; H30 -4.94 0.97 1.63; H31 -4.15 1.52 3.10; N32 -2.74 1.21 1.51; C33 -1.94 2.25 1.95; C34 -2.47 3.18 3.03; H35 -2.38 2.71 4.03; H36 -1.92 4.12 3.04; H37 -3.52 3.43 2.84; N38 -0.52 1.95 1.98; C39 0.26 2.98 2.68; H40 0.06 3.99 2.27; H41 0.04 2.98 3.77; H42 1.33 2.79 2.55; Al(s) -0.10 1.78 -0.05; Al(s) -2.35 -0.01 -0.01; Co(s) -0.11 -0.76 -0.21; Co(s) 2.23 0.87 0.06; Co(s) -4.82 0.94 -0.18; Co(s) -2.58 2.58 0.01"}}, "notes": ["Whatever has over nine atoms other than H is in a wider cell than the rest. Each energy is taken against its own cell's clean slab.", "In RPBE the reactant lies above the free molecule at this structure, so that method's rates here mean little.", "No barrier was sought between the gas and its adsorbed state."], "doubts": ["Some of these results are doubtful; see the notes after them."], "notes_on_the_results": {"doubts": ["Al(CH3CH(CH2)CH3)2(Me-amd)* had the program's warning on its electronic state: unconfirmed nonmagnetic state.", "On a rigid slab the saddle has no imaginary mode, so its lowest one is left out of the rates."]}, "run_times": ["a search for a fragment's poses with the learned potential PET-MAD (154 atoms): 1,377 s on 16 vCPUs (AMD EPYC).", "a search for a step's saddles with the learned potential PET-MAD (154 atoms): 1,821 s on 16 vCPUs (Intel Xeon).", "rev-vdW-DF2 search for a saddle and its ends in our DFT code, with the learned potential PET-MAD choosing the steps, 2 runs (154 atoms): 842 to 3,994 s each on 16 vCPUs (AMD EPYC, Intel Xeon).", "rev-vdW-DF2 relaxation of a slab in our DFT code (112 atoms): 90 s on 16 vCPUs (AMD EPYC).", "rev-vdW-DF2 single point on a slab in our DFT code, with a search for lower electronic states, 3 runs (112 to 154 atoms): 39 to 3,097 s each on 16 vCPUs (AMD EPYC, Intel Xeon).", "r²SCAN+rVV10 single point on a slab in our DFT code, with a search for lower electronic states, 2 runs (112 to 154 atoms): 217 to 229 s each on 16 vCPUs (AMD EPYC).", "optB88-vdW single point on a slab in our DFT code, with a search for lower electronic states, 2 runs (112 to 154 atoms): 59 to 60 s each on 16 vCPUs (AMD EPYC).", "RPBE single point on a slab in our DFT code, with a search for lower electronic states, 2 runs (112 to 154 atoms): 37 to 61 s each on 16 vCPUs (AMD EPYC).", "searches for saddles and their ends with a learned potential, and not DFT (154 atoms): 31 s on one shared H100.", "rev-vdW-DF2 force constants of an adsorbate by finite differences in our DFT code, 7 runs (154 atoms): 837 to 1,745 s each on 16 vCPUs (AMD EPYC, Intel Xeon)."]}